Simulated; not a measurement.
{"fragment": "W((CH3)3CN)2(N(CH3)2)2", "formula": "WC12H30N4", "face": "tetragonal WSi₂(112)", "about": "Part of a network of reactions for the thermal atomic layer deposition of WSi2 on itself. The slab was cut from the crystal at rev-vdW-DF2's lattice (a = 3.226, c = 7.858 Å), and is 8.4 Å thick, with its lowest 57% of atoms held and Si outermost. In rev-vdW-DF2 it had the lowest surface energy of 19 endings of 9 low-index faces that aren't polar, each in its smallest cell, at chemical potentials midway between those of the film's equilibria with its two neighbouring solids. In rev-vdW-DF2's tests of this slab with Cl, CO and an adatom, a finer k-mesh than the energies' moved an energy of adsorption by up to 0.005 eV (0.3%), a wider cell (where the site was the same) by 0.04 eV (2.4%), and more held layers by 0.09 eV (5.5%), where the percentages are of those energies' mean size. Its outer atoms shift off their symmetric places, in patterns that lie within 0.02 eV a cell of one another. The film is taken to be this form of the crystal, though it may grow in another, or be amorphous.", "method": "Plane-wave PAW DFT. rev-vdW-DF2 made the structures and vibrations, from starts that learned potentials proposed, and r²SCAN+rVV10, optB88-vdW and RPBE are single points on those structures. optB88-vdW is close kin to rev-vdW-DF2, so their agreement shows little, and RPBE has no dispersion, so it binds large fragments too weakly. A star marks what is adsorbed. Each fragment is alone in its cell on a clean face, where a film that grows is crowded and rough. Energies are electronic, with no zero-point energy unless they say so. The slab is W32Si80, with its lowest 64 atoms held, in a cell of 1.66 nm² by 27.5 Å, with a dipole correction. Its k-mesh is 2×2 shifted for structures and 3×3 shifted for energies, which are extrapolated from a Gaussian smearing of 0.2 eV. Each energy had a search for lower electronic states. rev-vdW-DF2's also tested for a magnet, and the other methods have spin only where it found one. Free molecules and solids were relaxed in rev-vdW-DF2 too, in cells and meshes of their own, and each method has one cutoff for them and the slab. Atoms count as bonded within 1.22 times the sum of their covalent radii plus 0.1 Å, and hollows of different stacking aren't told apart. Wavenumbers are with the slab held still, so by the reduced mass the stretch of a bond to one of its atoms is too low, by up to about half where that atom is much the lighter.", "search": "The learned potential PET-MAD relaxed 112 starts, which were made by bringing the free molecule down onto the face, so a form that lies behind a barrier isn't among them. It then tried 96 changes to the lowest. Another learned potential relaxed 144 more starts. DFT relaxed 4 of the proposed structures. Its state came from none of those searches' starts, but from a second search or a saddle's descent.", "known_errors": ["Against 9 binding energies of H, O and small molecules on Ru, Rh and Ir, derived from measurements, the mean absolute error was 0.33 eV (29% of the mean size) in rev-vdW-DF2, 0.49 (43%) in r²SCAN+rVV10, 0.33 (29%) in optB88-vdW and 0.29 (25%) in RPBE. In rev-vdW-DF2, all of them were too strong. RPBE's error is mostly that of NH₃ and two alkanes, which it binds too weakly or not at all. In rev-vdW-DF2, 7 differences between them of over 0.2 eV (0.61 on average) were 25% off, and 100% had the right sign. So rev-vdW-DF2 missed our pass mark (0.2 eV and 25%, with differences under 50% off and 85% right in sign). Trends between faces are barely tested. No measured case had a halogen, a precursor or a large ligand, or was on Mo or a compound.", "In all 26 whole reactions that were checked against tabulated enthalpies (of metal halides, carbonyls and RuO₄), all four methods put the way from the gaseous precursor to the film too far uphill, by a mean 1.6 to 1.9 eV a molecule (47% to 57% of the mean size). Their spread doesn't show this error, and how it's shared among the steps is unknown.", "A random 75 early fragments were searched again, about three times as hard and from another seed. In rev-vdW-DF2 that found a state over 0.1 eV lower (3% of a mean formation energy) in 6 of them, by at most 0.8 eV. The larger ones among them had had about 50 to 65 starts on PET-MAD, where later ones have 112."], "adsorption_energy_eV": {"reaction": "W((CH3)3CN)2(N(CH3)2)2(g) → W((CH3)3CN)2(N(CH3)2)2*", "rev-vdW-DF2": -3.12, "r²SCAN+rVV10": -3.61, "optB88-vdW": -3.26, "RPBE": -0.03, "range": "3.58 eV, 143% of their mean size (0.49 eV without RPBE)", "signs": "too near zero to tell"}, "formation_energy_eV": {"reaction": "W(solid) + 12 CH4(g) + 4 NH3(g) → W((CH3)3CN)2(N(CH3)2)2* + 15 H2(g)", "rev-vdW-DF2": 6.99, "r²SCAN+rVV10": 7.99, "optB88-vdW": 6.42, "RPBE": 12.58, "range": "6.16 eV, 73% of their mean size (1.57 eV without RPBE)", "signs": "agree"}, "desorption": {"about": "Whole, by detailed balance with an ideal gas, assuming that every collision sticks with no barrier, on 15 sites a nm². It may react sooner. The adsorbate's atoms vibrate harmonically on a rigid slab, with imaginary modes and those under 50 cm⁻¹ raised to that, which understates the entropy of what is loosely bound.", "°C": [200, 300, 400], "rev-vdW-DF2_zero_point_change_on_adsorbing_eV": 0.12, "free_energy_of_adsorption_at_10_Pa_eV": {"rev-vdW-DF2": [-1.16, -0.76, -0.37], "r²SCAN+rVV10": [-1.65, -1.26, -0.87], "optB88-vdW": [-1.3, -0.91, -0.52]}, "log10_rate_constant_per_s": {"rev-vdW-DF2": [-8.7, -3.2, 0.7], "r²SCAN+rVV10": [-14.0, -7.5, -3.0], "optB88-vdW": [-10.3, -4.4, -0.4], "range": [5.3, 4.3, 3.7]}, "unbound_at_this_structure_or_too_weakly_bound_for_a_rate_in": ["RPBE"]}, "in_rev-vdW-DF2": {"bonded": "W to 2 Si and 1 W; N to 1 Si (×2)", "bonds_to_the_slab_Å": {"W1–Si(s)": [2.8, 3.17], "W1–W(s)": [2.96], "N15–Si(s)": [1.76], "N43–Si(s)": [1.83]}, "own_bonds_Å": {"C2–C6": 1.54, "C6–C7": 1.54, "C6–C11": 1.53, "W1–N15": 1.98, "C6–N15": 1.5, "C16–C20": 1.54, "C20–C21": 1.54, "C20–C25": 1.54, "W1–N29": 1.76, "C20–N29": 1.45, "W1–N34": 1.96, "C30–N34": 1.45, "N34–C35": 1.46, "W1–N43": 2.46, "C39–N43": 1.48, "N43–C44": 1.48}, "bader_charge_e": -0.89, "bader_charges_e": {"W1": 1.99, "C2": 0.01, "C6": 0.34, "C7": 0.01, "C11": 0.03, "N15": -1.53, "C16": 0.02, "C20": 0.39, "C21": 0.02, "C25": 0.03, "N29": -1.06, "C30": 0.35, "N34": -1.07, "C35": 0.31, "C39": 0.3, "N43": -1.37, "C44": 0.29}, "work_function_eV": {"clean": 4.64, "with_it": 3.43}, "d_band_centre_of_the_bonded_atoms_when_clean_eV": -0.3, "largest_move_of_a_slab_atom_Å": 0.32, "wavenumbers_cm-1": "40 55 62 77 78 84 99 109 115 125 134 149 154 166 169 191 205 223 227 233 238 242 243 251 267 272 283 284 293 294 294 301 315 316 330 360 364 370 384 402 441 471 479 519 520 538 542 559 686 777 791 887 895 897 898 900 926 937 937 944 1005 1008 1009 1012 1013 1031 1052 1072 1093 1103 1132 1138 1146 1154 1188 1190 1195 1199 1201 1205 1232 1334 1337 1338 1340 1366 1370 1378 1383 1399 1404 1408 1414 1416 1419 1423 1425 1426 1428 1429 1433 1435 1439 1439 1442 1446 1449 1451 1458 1463 1468 2867 2885 2893 2902 2914 2929 2934 2936 2941 2944 2944 2961 2967 2984 2994 2997 2999 3008 3008 3014 3017 3019 3021 3027 3036 3039 3042 3049 3053 3057", "poses_and_their_eV_above_it_on_the_structures_mesh": [["W to 2 Si and 1 W; N to 1 Si (×2)", 0.0], ["W to 2 Si and 1 W; N to 1 Si (×2)", 0.33], ["W to 1 Si; N to 1 Si (×2)", 0.54]], "structure_Å": "W1 0.00 0.00 1.89; C2 -3.46 -2.17 2.79; H3 -3.84 -2.55 1.84; H4 -3.72 -1.10 2.87; H5 -3.97 -2.72 3.60; C6 -1.94 -2.38 2.90; C7 -1.62 -3.87 2.70; H8 -2.07 -4.44 3.53; H9 -2.05 -4.26 1.77; H10 -0.54 -4.05 2.70; C11 -1.47 -2.00 4.31; H12 -1.49 -0.91 4.48; H13 -2.14 -2.47 5.05; H14 -0.45 -2.36 4.50; N15 -1.24 -1.55 1.86; C16 -1.87 3.43 3.14; H17 -2.33 3.40 2.14; H18 -0.90 3.94 3.08; H19 -2.53 4.01 3.80; C20 -1.73 2.00 3.70; C21 -3.14 1.37 3.75; H22 -3.81 2.04 4.31; H23 -3.54 1.25 2.73; H24 -3.12 0.40 4.25; C25 -1.13 2.05 5.11; H26 -1.03 1.04 5.54; H27 -1.78 2.64 5.77; H28 -0.14 2.53 5.10; N29 -0.86 1.19 2.86; C30 1.58 -0.53 4.48; H31 1.25 0.49 4.70; H32 1.13 -1.21 5.22; H33 2.68 -0.58 4.62; N34 1.22 -0.92 3.13; C35 1.79 -2.20 2.75; H36 1.56 -2.97 3.52; H37 1.40 -2.54 1.79; H38 2.89 -2.13 2.65; C39 1.59 2.93 2.33; H40 0.71 3.34 1.82; H41 2.44 3.61 2.16; H42 1.39 2.87 3.42; N43 1.89 1.57 1.82; C44 3.20 1.16 2.40; H45 3.43 0.12 2.15; H46 3.18 1.29 3.49; H47 4.01 1.80 2.00; W(s) 0.11 0.07 -1.07; Si(s) -1.33 -1.70 0.12; Si(s) 2.00 1.56 -0.01"}, "run_times": ["a search for a fragment's poses with the learned potential PET-MAD (159 atoms): 2,434 s on 16 vCPUs (AMD EPYC).", "relaxations with a learned potential, and not DFT (159 atoms): 42 s on one shared H100.", "rev-vdW-DF2 relaxation of a slab, 5 runs (112 to 159 atoms): 51 to 1,365 s each on 16 vCPUs (AMD EPYC, Intel Xeon).", "rev-vdW-DF2 single point on a slab, with a search for lower electronic states, 3 runs (112 to 159 atoms): 35 to 515 s each on 16 vCPUs (AMD EPYC, Intel Xeon).", "r²SCAN+rVV10 single point on a slab, with a search for lower electronic states, 2 runs (112 to 159 atoms): 165 to 290 s each on 16 vCPUs (AMD EPYC).", "optB88-vdW single point on a slab, with a search for lower electronic states, 2 runs (112 to 159 atoms): 86 to 110 s each on 16 vCPUs (AMD EPYC).", "RPBE single point on a slab, with a search for lower electronic states, 2 runs (112 to 159 atoms): 62 to 142 s each on 16 vCPUs (AMD EPYC, Intel Xeon).", "rev-vdW-DF2 force constants of an adsorbate by finite differences in the DFT code, 8 runs (159 atoms): 716 to 1,930 s each on 16 vCPUs (AMD EPYC, Intel Xeon)."]}